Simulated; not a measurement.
{"what": "The passage of one Nb atom through monolayer 1H-WSe₂ with a vacancy of one W and all its six Se neighbours.", "series": ["Metals through monolayer 1H-WSe₂ with a vacancy of one W and all its six Se neighbours (the metal changes)", "Nb through openings in monolayer 1H-WSe₂ (the opening changes)"], "method": "Plane-wave PAW DFT in our DFT code, with a smooth cutoff about 450 eV, Gaussian smearing of 0.01 eV, a dipole correction and a search for lower electronic states at each minimum and top. Structures, and every value that names no other method, are from r²SCAN+rVV10 on Γ alone, at its own lattice constant. The values of HSE06+rVV10, rev-vdW-DF2, RPBE are single points at those structures, and not their own minima or saddles. HSE06's rVV10 has our DFT code's own fitted damping. RPBE has no dispersion. Each value under energies includes the change that r²SCAN+rVV10 gave on a Γ-centred 3×3 k-mesh. The periodic cell is neutral, with one guest, and the sheet free-standing, with no substrate, metal film or field. Energies are static, with no zero-point or thermal terms, and with collinear spin and no spin–orbit coupling.", "search": "The learned potential PET-MAD-S 1.6 proposed the structures: it dropped the atom on up to ten spots of each face (or of one, where they're alike) and put it at 16 random places in the sheet, all within 3.9 Å of the defect's middle, and relaxed 1 way through, of which 1 had its minima relaxed in DFT. The minima and tops given here were then relaxed in r²SCAN+rVV10, with every atom free and the cell fixed, the tops by a climbing elastic band. The atom was also dropped into the widest channel in r²SCAN+rVV10 itself. The path is the lowest over all those hops, which may be joined through copies by symmetry. Hops that looked far lower than the highest weren't climbed. No path was tried on which the atom stays behind in place of one of the sheet's, so a lower route may exist. The landings and the path were chosen on the coarser k-mesh. In choosing the deepest minimum, one more within 0.15 eV of the lowest was also compared on the finer one.", "lab_check": "The barriers are unchecked, as we found no measured one for a metal's passage through a known opening. Against related measurements, mostly on supported sheets or bulk crystals, r²SCAN+rVV10 missed two of our marks. Taking a top under the free atom's energy plus 0.3 eV as passable, it gave 4 of 5 reported outcomes (3 of them inferred with DFT's help), but not the only one that was blocked, Au at bilayer silica. For K on graphene it gave a binding 46% (0.46 eV) stronger, and a height just over 7% lower, than those on graphite, against marks of 25% and 7%. It met our marks on 6 bond lengths in graphene's holes (1.2% off on average; 4 are EXAFS fits of N-doped carbon powders) and on adatoms' sites and magnetism (5 of 6 right, but not Co's site).", "known_errors": "The search can miss a lower path or minimum. A second one, with other random starts and twice the effort, moved 5 of 58 random cases' barriers by over 0.1 eV: one down by 0.4 eV (53%), and four up by 8 to 14%. Another learned potential led DFT to a barrier over 0.1 eV lower in 2 of 27 (by 4 to 5%), and to such a deeper minimum in 1 of 28 (by 7% of its binding). Cells about twice as large moved 10 barriers by 0.05 eV on average (1.5% of their mean, but 45% of the smallest), and their binding energies by up to 7%, though the cases that depend most on the k-mesh weren't among them. In 4 cases VASP, on the same structures, differed by up to 0.02 eV in the barrier (at most 8%) and up to 0.13 eV in the binding energy (29% of that one).", "definitions": "A minimum counts if the guest has pulled none of the sheet's atoms from its place and lies within 4.7 Å of the defect's axis, or else only where no other was found. A landing is the lowest such one that an atom dropped from that side relaxed into, which can lie within the sheet, or at which the proposed paths stopped at over 2.2 Å from the middle on that side, if the way from there has the same top. A barrier is the path's top over that landing, so it leaves out the energy to get away again afterwards. The binding energy is the free atom's and the empty sheet's, less that of the deepest minimum that counts, which needn't lie on the path. A height is over the sheet's middle plane, as that lies about the atom. The solid metal is bcc Nb.", "doubts": ["Some of these results are doubtful; see the notes after them."], "empty_sheet": {"cell": "W26Se48", "unstrained_lattice_constant_A": 3.299, "faces_are_alike": true, "widest_straight_channel_radius_to_the_nuclei_A": 3.27, "cell_moment_muB": {"r²SCAN+rVV10": 0.0, "HSE06+rVV10": 0.0, "rev-vdW-DF2": 0.0, "RPBE": 0.0}, "highest_filled_and_lowest_empty_level_from_the_upper_vacuum_eV": {"r²SCAN+rVV10": [-5.24, -4.92], "HSE06+rVV10": [-5.53, -4.79]}, "about": "This is the lowest form that was found from starts near the plain cut. One whose atoms have hopped to other sites could be lower.", "largest_move_as_the_opening_relaxed_A": 0.46}, "free_atom_moment_muB": {"r²SCAN+rVV10": 5.0, "HSE06+rVV10": 5.0, "rev-vdW-DF2": 5.0, "RPBE": 5.0}, "outcome": "In r²SCAN+rVV10 the opening holds the atom 6.1 eV more tightly than the perfect sheet does, not counting the sheet's own gain, so getting away costs more than passing.", "energies": {"barrier_from_above_eV": {"r²SCAN+rVV10": 0.55, "HSE06+rVV10": 0.28, "rev-vdW-DF2": 0.5, "RPBE": 0.67}, "top_over_the_free_atom_eV": {"r²SCAN+rVV10": -7.68, "HSE06+rVV10": -7.58, "rev-vdW-DF2": -8.21, "RPBE": -7.36}, "top_over_the_solid_metal_eV": {"r²SCAN+rVV10": -0.91}, "deepest_minimum_over_an_adatom_on_the_perfect_sheet_eV": {"r²SCAN+rVV10": -6.53, "HSE06+rVV10": -6.1, "rev-vdW-DF2": -6.73, "RPBE": -6.81}, "top_over_an_adatom_on_the_perfect_sheet_eV": {"r²SCAN+rVV10": -5.98, "HSE06+rVV10": -5.82, "rev-vdW-DF2": -6.23, "RPBE": -6.14}}, "rates": {"about": "log₁₀ of the passages a second of an atom at the upper landing, by Arrhenius's law with an assumed, and not calculated, attempt frequency of 10¹³ per second. It leaves out getting away on the far side, and the atom's leaving by easier ways.", "at_100_C": {"r²SCAN+rVV10": 5.6, "HSE06+rVV10": 9.2, "rev-vdW-DF2": 6.2, "RPBE": 4.0, "spread_in_decades": 5.3}, "at_400_C": {"r²SCAN+rVV10": 8.9, "HSE06+rVV10": 10.9, "rev-vdW-DF2": 9.3, "RPBE": 8.0, "spread_in_decades": 2.9}}, "landing_from_above": {"height_A": 0.56, "nearest_neighbours_A": {"Se": [2.66, 2.66, 2.66], "W": [3.0, 3.0, 3.01, 3.01, 3.01, 3.01]}, "guest_hirshfeld_moment_muB": 0.02, "guest_bader_charge_e": 1.25, "sheet_bonds_opened": ["Se–W from 2.66 to 3.93 Å", "Se–W from 2.68 to 3.93 Å", "Se–W from 2.68 to 3.95 Å"], "largest_move_of_a_sheet_atom_A": 1.13, "cell_moment_muB": {"r²SCAN+rVV10": 1.0, "HSE06+rVV10": 1.0, "rev-vdW-DF2": 1.0, "RPBE": 1.0}, "highest_filled_and_lowest_empty_level_from_the_upper_vacuum_eV": {"r²SCAN+rVV10": [-5.2, -5.11], "HSE06+rVV10": [-5.43, -5.14]}}, "top_of_the_path": {"height_A": -0.0, "nearest_neighbours_A": {"Se": [2.46], "W": [2.76, 2.76, 3.22, 3.22, 3.38, 3.38]}, "guest_hirshfeld_moment_muB": 0.01, "guest_bader_charge_e": 1.03, "sheet_bonds_opened": ["Se–W from 2.66 to 3.95 Å"], "largest_move_of_a_sheet_atom_A": 1.29, "cell_moment_muB": {"r²SCAN+rVV10": 1.0, "HSE06+rVV10": 3.0, "rev-vdW-DF2": 1.0, "RPBE": 1.0}, "highest_filled_and_lowest_empty_level_from_the_upper_vacuum_eV": {"r²SCAN+rVV10": [-5.29, -5.08], "HSE06+rVV10": [-5.55, -5.11]}, "energy_of_bending_the_sheet_alone_eV": 1.3}, "path": {"about": "From above to below, in r²SCAN+rVV10, without the finer mesh. Energies count from the landing from above, and the images' include the smearing's entropy.", "steps": [{"minimum_eV": 0.0, "height_A": 0.56, "nearest_neighbours_A": {"Se": [2.66, 2.66, 2.66], "W": [3.0, 3.0, 3.01, 3.01, 3.01, 3.01]}}, {"hop": "climbed", "top_eV": 0.23, "images_height_A": [0.56, 0.58, 0.55, 0.56, 0.5], "images_eV": [0.0, 0.11, 0.11, 0.23, 0.19], "images_cell_moment_muB": [1.0, 1.0, 1.0, 1.0, 1.0]}, {"minimum_eV": 0.19, "height_A": 0.5, "nearest_neighbours_A": {"Se": [2.56], "W": [2.9, 2.9, 3.06, 3.06, 3.12, 3.12]}}, {"hop": "climbed", "top_eV": 0.59, "images_height_A": [0.5, 0.11, -0.0, -0.04, 0.0], "images_eV": [0.19, 0.47, 0.59, 0.51, 0.38], "images_cell_moment_muB": [1.0, 1.0, 1.0, 3.0, 3.0]}, {"minimum_eV": 0.38, "height_A": 0.0, "nearest_neighbours_A": {"W": [2.63, 2.63, 3.22, 3.22], "Se": [2.72, 2.72]}}, {"hop": "a copy of another by symmetry", "top_eV": 0.59, "images_height_A": [-0.0, 0.04, 0.0, -0.11, -0.5], "images_eV": [0.38, 0.51, 0.59, 0.47, 0.19], "images_cell_moment_muB": [3.0, 3.0, 1.0, 1.0, 1.0]}, {"minimum_eV": 0.19, "height_A": -0.5, "nearest_neighbours_A": {"Se": [2.56], "W": [2.9, 2.9, 3.06, 3.06, 3.12, 3.12]}}, {"hop": "a copy of another by symmetry", "top_eV": 0.23, "images_height_A": [-0.5, -0.56, -0.55, -0.58, -0.56], "images_eV": [0.19, 0.23, 0.11, 0.11, 0.0], "images_cell_moment_muB": [1.0, 1.0, 1.0, 1.0, 1.0]}, {"minimum_eV": 0.0, "height_A": -0.56, "nearest_neighbours_A": {"Se": [2.66, 2.66, 2.66], "W": [3.0, 3.0, 3.01, 3.01, 3.01, 3.01]}}], "crosses_this_far_from_the_axis_A": 0.9, "higher_paths_tops_eV": [0.64]}, "structures": {"about": "Cartesian positions in Å, from r²SCAN+rVV10, of the guest and of 24 of the sheet's atoms about its way.", "cell": [[14.846, 8.572, 0.0], [-14.846, 8.572, 0.0], [0.0, 0.0, 17.0]], "empty": ["W 3.24 -0.38 0.00", "Se 4.90 -1.01 1.70", "Se 4.90 -1.01 -1.70", "Se -2.94 1.70 1.58", "Se -2.94 1.70 -1.58", "W -1.34 2.98 0.00", "Se -1.60 4.74 1.70", "Se -1.60 4.74 -1.70", "W 1.35 2.98 0.00", "Se 2.91 1.67 1.58", "Se 2.91 1.67 -1.58", "Se 1.60 4.74 1.71", "Se 1.60 4.74 -1.71", "W -1.91 -2.66 0.00", "Se 0.01 -3.35 1.58", "Se 0.01 -3.35 -1.58", "W 1.95 -2.62 0.00", "Se 3.32 -3.74 1.70", "Se 3.32 -3.74 -1.70", "Se -3.31 -3.75 1.71", "Se -3.31 -3.75 -1.71", "Se -4.90 -0.99 1.70", "Se -4.90 -0.99 -1.70", "W -3.25 -0.33 0.00"], "landing_from_above": ["Nb 0.00 0.00 0.65", "W 2.93 -0.22 0.00", "Se 4.74 -0.86 1.63", "Se 4.77 -0.92 -1.66", "Se -2.02 1.16 1.94", "Se -3.03 1.75 -1.56", "W -1.27 2.65 0.00", "Se -1.63 4.54 1.63", "Se -1.59 4.59 -1.66", "W 1.28 2.65 0.00", "Se 2.02 1.16 1.94", "Se 3.03 1.75 -1.57", "Se 1.63 4.54 1.63", "Se 1.59 4.59 -1.66", "W -1.64 -2.42 -0.01", "Se 0.00 -2.32 1.94", "Se 0.00 -3.50 -1.59", "W 1.64 -2.42 -0.01", "Se 3.11 -3.68 1.62", "Se 3.18 -3.68 -1.66", "Se -3.11 -3.68 1.62", "Se -3.18 -3.68 -1.65", "Se -4.74 -0.87 1.63", "Se -4.77 -0.92 -1.66", "W -2.93 -0.22 0.00"], "top_of_the_path": ["Nb -0.38 0.22 0.08", "W 2.99 -0.12 -0.02", "Se 4.76 -0.90 1.62", "Se 4.76 -0.91 -1.65", "Se -1.85 1.07 1.87", "Se -2.75 1.59 -1.42", "W -1.14 2.87 0.09", "Se -1.58 4.70 1.72", "Se -1.57 4.66 -1.65", "W 1.40 2.90 -0.03", "Se 2.96 1.77 1.64", "Se 2.98 1.77 -1.68", "Se 1.62 4.73 1.67", "Se 1.61 4.75 -1.69", "W -1.81 -2.66 -0.03", "Se -0.06 -3.45 1.64", "Se -0.05 -3.47 -1.68", "W 1.60 -2.52 -0.02", "Se 3.16 -3.67 1.62", "Se 3.17 -3.67 -1.65", "Se -3.29 -3.77 1.67", "Se -3.31 -3.77 -1.69", "Se -4.87 -0.98 1.72", "Se -4.82 -0.97 -1.65", "W -3.06 -0.45 0.09"]}, "notes_on_the_results": {"doubts": ["The top is a crossing of two electronic states, and not a smooth saddle. Other functionals would put that crossing elsewhere, so their single points there are probably too low."]}, "run_times": ["relaxation with r²SCAN+rVV10 in our DFT code (3 atoms): 8 s on 8 vCPUs (AMD EPYC).", "starting structures, relaxed by the learned potential PET-MAD-S 1.6 (74 atoms): 56 s on 4 vCPUs (AMD EPYC).", "r²SCAN+rVV10 relaxations in our DFT code, with searches for lower electronic states, 25 runs (74 to 75 atoms): 590 to 2,760 s each on 16 vCPUs (AMD EPYC, AMD EPYC 9755, Intel Xeon).", "a search for resting places and paths, by the learned potential PET-MAD-S 1.6 (75 atoms): 201 s on 8 vCPUs (AMD EPYC).", "r²SCAN+rVV10 climbing elastic band in our DFT code, with a search for lower electronic states at its top, 3 runs (75 atoms): 894 to 2,207 s each on 16 vCPUs (AMD EPYC).", "single points in our DFT code, with searches for lower electronic states, by r²SCAN+rVV10, rev-vdW-DF2, RPBE, 5 runs (1 to 75 atoms): 61 to 1,663 s each on 16 vCPUs (AMD EPYC, Intel Xeon, Intel Xeon 6975P-C).", "HSE06+rVV10 single point in our DFT code, started from r²SCAN+rVV10's, with searches for lower electronic states, 2 runs (75 atoms): 41 to 101 s each on one H100.", "single points in our DFT code, with searches for lower electronic states, by r²SCAN+rVV10 (74 atoms): 777 s on 16 vCPUs (AMD EPYC).", "HSE06+rVV10 single point in our DFT code, started from r²SCAN+rVV10's, with searches for lower electronic states, 2 runs (1 to 74 atoms): 25 to 120 s each on one H200.", "r²SCAN+rVV10 relaxation of the solid metal in our DFT code (1 atoms): 9 s on 8 vCPUs (AMD EPYC)."]}